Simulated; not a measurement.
{"formula": "K2Sc2PaS6", "space_group": "C2/m", "property": "magnetic ground state among collinear orders", "method": {"name": "r²SCAN+rVV10", "program": "dft", "known_error": "On compounds of Ce, Yb and the actinides in our tests, it told rightly whether a magnet has a net moment or is an antiferromagnet in 29 of 41, and gave moments to 30 of 43 that have no magnetic order. Its competing phases and elements may have used any of our builds. Put on one zero, their energies agreed within 0.13 meV per atom in nine of ten, but about one magnetic run in fifty ended in another state."}, "notes": ["The moments are spins alone, and a site's is that within a sphere whose radius is about 0.4 of its atom's shortest bond.", "The values with spin–orbit coupling rest on a further run, with no atom moved and the spins started along c. All the others leave it out.", "Few compounds of Pa have been made, so a missing competing phase is likelier than usual.", "A partly filled 5f shell has several states in r²SCAN, and a calculation can end in one that is up to 0.1 eV per atom above the lowest, with another gap and another ranking of the magnetic orders.", "The moments on protactinium are the spins alone, without the orbital moment, which opposes the spin and is usually as large or larger. The real moments on protactinium, and their order, may be quite different, or they may vanish.", "r²SCAN puts the filled 5f levels of protactinium too high and the empty ones too low, so the real gap may be much wider than r²SCAN's.", "The ground state's two gaps alone don't show whether spin–orbit coupling has inverted the bands.", "With spin–orbit coupling a gap in r²SCAN+rVV10 is usually too narrow, unless the bands are inverted, so it needn't be nearer the real one than the gap without."], "caution": "Some of these results are doubtful; see the notes after them.", "values": {"magnetic_order": "ferromagnetic", "kind_of_order_is_decided_in_this_method": false, "net_moment_μB_per_formula_unit": 1.0, "magnetisation_T": 0.041, "site_moments_μB": {"Pa": 0.87}, "with_spin_orbit": {"sizes_of_spin_moments_μB": {"Pa": 0.77}, "net_spin_moment_μB_per_formula_unit": 0.93}, "without_it_on_the_same_k_points": {"sizes_of_spin_moments_μB": {"Pa": 0.87}, "net_spin_moment_μB_per_formula_unit": 1.0}, "list_of_orders": [{"order": "parallel spins", "energy_meV_per_magnetic_atom": 0}, {"order": "spins opposed in none of the Pa–Pa pairs at 6.66 Å, none at 6.69 Å and all at 7.72 Å", "energy_meV_per_magnetic_atom": 0.0}, {"order": "spins opposed in all of the Pa–Pa pairs at 6.66 Å, half at 6.69 Å and all at 7.72 Å", "energy_meV_per_magnetic_atom": 5.5}, {"order": "spins opposed in all of the Pa–Pa pairs at 6.66 Å, half at 6.69 Å and half at 7.72 Å", "energy_meV_per_magnetic_atom": 5.5}]}, "structure": {"cell": {"a": 6.657, "b": 11.61, "c": 7.717, "beta": 106.7}, "sites": [["K", "4g", 0, 0.1657, 0], ["Sc", "4h", 0, 0.3334, 0.5], ["Pa", "2c", 0, 0, 0.5], ["S", "4i", 0.2815, 0, 0.3056], ["S", "8j", 0.2358, 0.1732, 0.6935]], "relaxed_in": "r²SCAN+rVV10", "starting_structure": "a calculated one from the Alexandria database"}, "ground_state": {"method": "r²SCAN+rVV10", "program": "dft", "energy_above_hull_meV_per_atom": 19}, "notes_on_the_results": {"notes": ["By their coarse meshes of k-points, the list's energies can be several meV off.", "The magnetic order is undecided, since the lowest states are too close to rank with confidence. One of them has opposed spins and no net moment, and the values are for another.", "This is the lowest state found from eight collinear starts. The list's distances and energies, per Pa, are from rougher runs with fewer k-points, on the structure relaxed from parallel spins. With the full k-points, and relaxed only where that promised a gain, the best other state lies within 0.1 meV per Pa of it. The list leaves out further states, from +5.5 up."]}}